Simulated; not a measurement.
{"formula": "PrOBr", "space_group": "P4/nmm", "property": "point defect", "of": {"defect": "O on Br's site"}, "method": {"name": "DD-RSH-CAM supercell at one k-point, with the atoms held where r²SCAN+rVV10 left them after a search in PBEsol, and corrected for its size", "program": "VASP 6.6.1, with our DFT code for the band gap and the permittivities, and pydefect 0.10.1 for the correction"}, "notes": ["Charges from +1 to −1 were calculated, in a supercell of 48 atoms whose images lie 11.0 Å apart. There, at one mean-value k-point, away from Γ, VASP relaxed ten defect structures with PBEsol, and then, with r²SCAN+rVV10, the best at each charge that the defect held. A relaxation stops, often at its first step in the second functional, once it is predicted to gain under 4 meV more in the first or 8 meV in the second, and that gain is counted. One that runs out of steps may have up to 50 meV left. The size correction (after Kumagai and Oba) uses a static permittivity of 10.6 to 13.8 by axis.", "A real Pr ion may take a hole itself, and turn tetravalent, so a state or level that has holes on other atoms may not be real.", "Only the nearest neighbours are listed, so longer bonds may be left out.", "In our tests on nine oxides of Zn, Cd or main-group metals, DD-RSH-CAM's gap was always wider than the measured one, by 0.7 eV on average. So this gap may be too wide, and levels may lie nearer one edge or both than is given.", "The remaining notes are on the crystal's structure and ground state.", "Pr is calculated as trivalent, with its 4f electrons held in the core, so their moment and levels are left out. Its PAW file is pslibrary's, regenerated with an added f projector that was set by agreement with VASP.", "Pr's filled 4f level can really lie above the anions' bands, and narrow the gap greatly.", "The gap in r²SCAN+rVV10 is usually too narrow, unless a real 4f level lies inside it."], "caution": "Some of these results are doubtful; see the notes after them.", "structure": {"origin_choice": 2, "cell": {"a": 4.107, "c": 7.364}, "sites": [["Pr", "2c", 0.25, 0.25, 0.1613], ["O", "2a", 0.75, 0.25, 0], ["Br", "2c", 0.25, 0.25, 0.636]], "relaxed_in": "r²SCAN+rVV10", "starting_structure": "a measured one from the Crystallography Open Database"}, "values": {"host_band_gap_eV": 6.42, "stable_charges": [1, 0, -1], "transition_levels": [{"charges": "+1/0", "above_valence_band_eV": 2.16, "below_conduction_band_eV": 4.27}, {"charges": "0/-1", "above_valence_band_eV": 3.04, "below_conduction_band_eV": 3.38}]}, "ground_state": {"method": "r²SCAN+rVV10", "program": "our DFT code", "energy_above_hull_meV_per_atom": 0, "magnetic_order_without_4f_moments": "none"}, "notes_on_the_results": {"notes": ["VASP then ran DD-RSH-CAM on three of the defect's structures and on the perfect cell, with the atoms held. Those are the states that were stable in r²SCAN or might become so, and the hybrid hasn't tested any other charge. The valence-band top is the perfect cell's highest level, moved by r²SCAN's step from its k-point to the true top, and the gap of 6.4 eV is DD-RSH-CAM's by our DFT code. The 4f electrons of Pr are held in the core, so any band edge, level or trapping that they would bring is left out. DD-RSH-CAM's share of exact exchange falls from 100% at short range to 22% at long range, which is the inverse of the crystal's electronic permittivity, and is half way between at 0.4 Å.", "As the Fermi level rises through the gap, the defect's charge goes from +1 to 0, then −1. (+1/0) lies 2.16 eV above the valence-band top and 4.27 eV below the conduction-band bottom. (0/−1) lies 3.04 eV above the valence-band top and 3.38 eV below the conduction-band bottom.", "Counting from the valence-band top, the study from r²SCAN+rVV10's energies, in HSE06's gap of 5.5 eV, has (+1/0) at 1.43 eV; (0/−1) at 2.08 eV. That puts (+1/0) 4.10 eV and (0/−1) 3.45 eV below HSE06's conduction-band bottom.", "At a charge of −1, it has 5 Pr at 2.36 to 3.32 Å and 4 O at 2.58 to 3.11 Å, where Br had 6 Pr at 3.27 to 3.87 Å, 4 O at 3.38 Å and 4 Br at 3.53 Å (of which 1 Pr is now 4.57 Å away and 4 Br are now 3.81 to 4.25 Å away), and lies 1.1 Å off the site. At a charge of 0, with one unpaired electron and 88% of the atoms' spin on one O, it has 4 O at 2.54 to 3.27 Å, 5 Pr at 2.59 to 3.39 Å and 2 Br at 3.58 Å, where Br had 6 Pr at 3.27 to 3.87 Å, 4 O at 3.38 Å and 4 Br at 3.53 Å (of which 1 Pr is now 4.25 Å away and 2 Br are now 4.08 Å away), and lies 0.8 Å off the site. At a charge of +1, it has 4 O at 1.51 to 3.36 Å and 3 Pr at 2.42 to 2.67 Å, where Br had 6 Pr at 3.27 to 3.87 Å, 4 O at 3.38 Å and 4 Br at 3.53 Å (of which 3 Pr are now 3.81 to 4.98 Å away and 4 Br are now 3.88 to 4.81 Å away), and lies 1.7 Å off the site.", "At a charge of +1, DD-RSH-CAM leaves a force of 1.5 eV/Å, net of any in the perfect cell, on an atom, so that state might gain up to some tenths of an eV by relaxing."], "on_the_method": {"known_error": "This sort of defect wasn't checked systematically, but donors' levels deeper than 0.1 eV were 0.4 eV from measured ones on average, and anion vacancies' 0.2 eV."}}, "run_times": {"this_property": ["Our DFT code, r²SCAN DFPT permittivity and Born charges with their ground state (6 atoms, 64 k-points, 64-point k-mesh for the field's response in a reduced basis, 288-point k-mesh for the sum of the electric susceptibility): 59 s on 4 vCPUs (AMD EPYC).", "Our DFT code, RPA@r²SCAN dielectric matrix at one q-point with its ground state (6 atoms, 4 k-points, 1,115 empty bands, 150 eV screening cutoff): 13 s on 16 vCPUs (AMD EPYC).", "Our DFT code, DD-RSH-CAM single point (6 atoms, 75 k-points): 15 s on 16 vCPUs (AMD EPYC).", "Our DFT code, DD-RSH-CAM's screened stand-in single point with band energies (6 atoms, 75 k-points, bands at 3 k-points): 38 s on 16 vCPUs (AMD EPYC).", "Our DFT code, r²SCAN single point, 2 runs (6 atoms): 6 s (64 k-points) and 9 s (294 k-points) on 4 vCPUs (AMD EPYC).", "Our DFT code, r²SCAN single point with band energies, 3 runs (6 atoms): from 5 s (144 k-points, bands at 4 k-points) to 8 s (64 k-points, bands at 66 k-points) on 4 vCPUs (AMD EPYC), summing to 20 s.", "Our DFT code, HSE06 single point with band energies (6 atoms, 75 k-points, bands at 3 k-points): 34 s on 16 vCPUs (AMD EPYC).", "Our DFT code, r²SCAN DFPT Γ-point phonons, permittivity and Born charges with their ground state (6 atoms, 64 k-points, 64-point k-mesh for the field's response in a reduced basis, 288-point k-mesh for the sum of the electric susceptibility): 91 s on 4 vCPUs (AMD EPYC).", "pydefect, finite-size charge corrections, 11 runs: 2 to 4 s each on 4 vCPUs (AMD EPYC), summing to 31 s.", "Its runs, timed or not, include those on the perfect crystal, and the semilocal search for the defect's structures."]}}